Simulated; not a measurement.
{"formula": "C13H9N3O4Se", "space_group": "P-1", "property": "orbital make-up of the electronic states", "method": {"name": "r²SCAN+rVV10, with Löwdin's projections of the states", "program": "our DFT code", "known_error": "In our tests on 61 crystals, our DFT code and VASP agreed within 0.05 eV on a centre and 1 point on a share nine times in ten, but another choice of orbitals often changes a share by 10 to 60% of itself, and typically moves a centre by 0.1 eV, or by 0.3 for an early metal's d and 0.7 for a metal's p."}, "notes": ["Our DFT code projects the states on free atoms' orbitals, made orthogonal by Löwdin's method, and our own script averages over energy, so counts and shares are approximate.", "A shell's centre is the mean energy of the middle 80% of its filled states, over all its element's atoms, and its marks are the means around their 10% and 90% points. Its count includes its share of the bonds, so a formally empty shell has one too.", "What a shell has below the lowest energy that is counted, as in the 2s bands of N, O and F, is left out, so its count can be short.", "Energies are from the valence-band top, and states are counted down to −12 eV. A shell may have gaps between its marks, so its centre is a mean and needn't be a level. Weight in a distant band can pull a mark far out, and the centre too.", "The shares of the highest filled and the lowest empty state are means over any states that are degenerate with them. Those within 0.3 eV can differ, since a flatter band nearby can outweigh that state.", "The rest of the states lies in shells that aren't named, such as most elements' outer s, or in no orbital, as between the atoms.", "These states are calculated without spin–orbit coupling, which would split Se 4p.", "The remaining notes are on the crystal's structure and ground state.", "In a crystal of molecules, the gap in r²SCAN+rVV10 was typically 35 to 45% narrower than by G₀W₀ in our tests."], "structure": {"cell": {"a": 6.56, "b": 6.749, "c": 14.837, "alpha": 97.04, "beta": 94.76, "gamma": 109.45}, "sites": [["C", "2i", 0.0068, 0.159, 0.1446], ["C", "2i", 0.0462, 0.3453, 0.739], ["C", "2i", 0.0386, 0.6658, 0.1784], ["C", "2i", 0.0571, 0.1711, 0.2406], ["C", "2i", 0.0877, 0.6805, 0.3423], ["C", "2i", 0.1723, 0.1881, 0.0917], ["C", "2i", 0.2613, 0.7076, 0.18], ["C", "2i", 0.2805, 0.2119, 0.2793], ["C", "2i", 0.3108, 0.721, 0.3422], ["C", "2i", 0.3906, 0.225, 0.1299], ["C", "2i", 0.3991, 0.7375, 0.2602], ["C", "2i", 0.446, 0.2348, 0.2217], ["C", "2i", 0.4589, 0.7424, 0.4269], ["H", "2i", 0.0643, 0.3594, 0.8859], ["H", "2i", 0.0177, 0.6673, 0.4058], ["H", "2i", 0.1595, 0.8714, 0.8847], ["H", "2i", 0.1382, 0.1827, 0.0186], ["H", "2i", 0.2186, 0.3778, 0.7378], ["H", "2i", 0.3901, 0.7449, 0.749], ["H", "2i", 0.4275, 0.2221, 0.7404], ["H", "2i", 0.4801, 0.7516, 0.5558], ["H", "2i", 0.514, 0.2449, 0.0841], ["O", "2i", 0.232, 0.7, 0.0237], ["O", "2i", 0.3506, 0.2444, 0.5744], ["O", "2i", 0.3662, 0.7432, 0.5027], ["O", "2i", 0.451, 0.2546, 0.9041], ["N", "2i", 0.0871, 0.8505, 0.6999], ["N", "2i", 0.3133, 0.2252, 0.3699], ["N", "2i", 0.3541, 0.7188, 0.094], ["Se", "2i", 0.0554, 0.1829, 0.4111]], "relaxed_in": "r²SCAN+rVV10", "starting_structure": "a measured one from the Crystallography Open Database"}, "values": {"filled_shells": {"C 2p": {"electrons_per_atom": 2.7, "centre_eV": -4.72, "lower_mark_eV": -9.4, "upper_mark_eV": -0.9}, "H 1s": {"electrons_per_atom": 0.7, "centre_eV": -5.71, "lower_mark_eV": -9.8, "upper_mark_eV": -3.1}, "O 2p": {"electrons_per_atom": 4.5, "centre_eV": -3.68, "lower_mark_eV": -8.3, "upper_mark_eV": -1.1}, "N 2p": {"electrons_per_atom": 3.0, "centre_eV": -4.36, "lower_mark_eV": -8.5, "upper_mark_eV": -1.1}, "Se 4p": {"electrons_per_atom": 3.1, "centre_eV": -3.16, "lower_mark_eV": -7.3, "upper_mark_eV": -0.5}}, "shares_within_0.3_eV_of_the_valence_band_top_percent": {"C 2p": 75, "N 2p": 22, "O 2p": 2, "the rest": 1}, "shares_within_0.3_eV_of_the_conduction_band_bottom_percent": {"C 2p": 32, "N 2p": 30, "O 2p": 28, "Se 4p": 7, "the rest": 3}, "shares_of_the_highest_filled_state_percent": {"C 2p": 73, "N 2p": 25, "O 2p": 1, "Se 4p": 1, "the rest": 1}, "shares_of_the_lowest_empty_state_percent": {"O 2p": 35, "C 2p": 33, "N 2p": 27, "Se 4p": 2, "the rest": 3}}, "ground_state": {"method": "r²SCAN+rVV10", "program": "our DFT code", "energy_above_hull_meV_per_atom": 359, "magnetic_order": "none"}, "notes_on_the_results": {"notes": ["The remaining notes are on the crystal's structure and ground state.", "Its volume ends 7% smaller than in the measured structure from which it began. The calculation leaves out thermal and zero-point expansion."]}, "run_times": {"this_property": ["Our DFT code, r²SCAN+rVV10 single point with density of states (60 atoms, 48 k-points, 324-point k-mesh for the density of states): 3.8 min on 16 vCPUs (Intel Xeon)."]}}